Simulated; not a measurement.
{"material": "amorphous Si₅₀Mg₄₀Li₁₀ oxide", "nominal_atomic_percent": {"Li": 4.08, "Mg": 16.33, "O": 59.18, "Si": 20.41}, "how_its_cells_were_made": "The learned potential PET-MAD-S 1.6 cooled 6 melts of about 98 atoms (starting temperature 3900 to 4200 K) at 110 to 120 K/ps, with its pressure corrected to DFT's, to 45% of their starting temperature, and then to 300 K in a few ps. VASP, in r²SCAN+rVV10 without spin, then relaxed each glass's atoms and volume at 0 K. Springs kept the hot anions from pairing. So fast a quench leaves more disorder than a real glass has, and the composition may really crystallise or unmix.", "cell": "Number 5 of 6. One cell's values scatter about the glass's.", "atoms_in_the_cell": {"Li": 4, "Mg": 16, "O": 58, "Si": 20}, "structure": {"method": "A learned potential's quench, last relaxed in r²SCAN+rVV10 by our DFT code.", "cubic_cell_side_angstrom": 10.774, "positions_angstrom": {"Li": [[5.96, 3.99, 4.75], [3.69, 1.86, 5.63], [9.9, 10.04, 8.57], [6.12, 0.37, 1.18]], "Mg": [[4.89, 3.76, 7.28], [0.71, 8.06, 2.07], [3.08, 8.23, 6.9], [0.35, 1.14, 10.63], [3.58, 8.8, 1.49], [1.91, 5.55, 7.67], [6.54, 7.81, 0.31], [6.38, 6.93, 7.49], [7.98, 0.23, 3.84], [10.13, 0.75, 5.48], [0.7, 7.01, 5.42], [9.07, 6.75, 0.28], [5.53, 9.27, 5.85], [3.36, 1.4, 1.91], [9.61, 2.92, 2.38], [1.04, 6.45, 10.35]], "O": [[10.74, 0.55, 7.33], [3.76, 9.85, 4.76], [8.32, 1.66, 5.24], [3.83, 9.3, 10.14], [9.98, 1.27, 3.29], [1.76, 8.26, 0.32], [1.61, 8.75, 5.67], [2.64, 1.0, 6.92], [5.29, 2.28, 9.03], [1.58, 10.24, 9.08], [4.17, 6.62, 3.83], [8.16, 3.34, 7.24], [7.31, 6.06, 0.47], [1.4, 0.89, 1.59], [4.45, 4.63, 5.58], [0.18, 4.13, 2.85], [5.95, 7.98, 9.22], [8.36, 8.51, 0.7], [5.85, 5.09, 2.47], [2.28, 7.63, 8.64], [4.5, 9.55, 7.59], [9.74, 10.55, 10.47], [7.2, 0.93, 7.59], [1.32, 2.02, 9.07], [8.9, 5.76, 2.99], [8.37, 6.13, 7.82], [6.13, 10.54, 4.38], [10.36, 9.74, 2.1], [4.5, 10.37, 2.18], [7.31, 5.2, 5.14], [2.51, 6.34, 5.99], [9.03, 7.28, 5.08], [1.32, 4.77, 9.5], [7.91, 0.06, 1.83], [4.98, 1.81, 0.9], [0.55, 6.75, 3.57], [10.17, 7.07, 9.49], [3.99, 1.51, 3.78], [5.53, 4.24, 10.77], [2.23, 8.86, 2.94], [9.09, 9.89, 5.09], [0.14, 6.13, 7.08], [1.17, 0.04, 4.17], [3.03, 3.87, 7.92], [9.91, 2.58, 0.42], [7.77, 3.57, 1.27], [10.72, 6.33, 1.22], [6.02, 10.56, 9.66], [8.46, 4.24, 9.59], [5.86, 2.53, 6.07], [7.6, 1.78, 10.08], [6.81, 7.28, 3.57], [4.81, 7.29, 6.27], [7.17, 8.53, 6.5], [3.16, 3.09, 10.49], [9.62, 8.43, 7.32], [5.07, 7.53, 1.57], [6.21, 4.99, 8.08]], "Si": [[4.01, 6.13, 5.4], [0.38, 0.31, 2.74], [2.18, 9.53, 4.41], [4.76, 2.85, 10.52], [7.77, 4.62, 8.13], [2.28, 8.88, 9.67], [7.98, 6.3, 4.25], [5.46, 6.66, 2.87], [1.46, 0.75, 7.9], [7.37, 2.14, 6.43], [6.54, 1.18, 9.03], [8.49, 3.0, 10.63], [5.1, 9.33, 9.04], [6.62, 4.76, 1.07], [9.0, 9.96, 1.0], [9.82, 6.91, 7.94], [4.69, 0.06, 3.73], [8.67, 8.63, 5.96], [2.19, 3.44, 9.22], [10.53, 5.64, 2.73]]}}, "density": {"method": "The volume that VASP's r²SCAN+rVV10 gave after the learned potential's quench.", "known_error": "It was 4% from the measured density (root mean square) in 45 oxide glasses and dense films.", "g_per_cm3": 2.53}, "thermal_conductivity": {"method": "Calculated by the harmonic theory of Allen and Feldman, in r²SCAN+rVV10 without spin, by our plane-wave PAW DFT code. That relaxed the cell's atoms again at its volume, to 0.003 eV/Å, and found its force constants by perturbation theory, at 500 eV and Γ. They were interpolated to 4×4×4 wavevectors, with the long-ranged forces of the Born charges. A mode's diffusivity sums its couplings to the others by the heat flux, and we gave that sum's delta function a Gaussian's standard deviation of 1.4 meV, which is four spacings of the lower half of the modes. The modes have Bose–Einstein statistics, and the structure is frozen at every temperature. Anharmonicity, the long free paths of sound waves, any electrons' heat and a film's interfaces are left out.", "known_error": "It usually reads low, and it failed its check on films. For about 55 bulk oxide glasses at room temperature, it gave a median 0.8 of the measured value, and 0.65 to 1.1 for eight in ten. About a quarter of those were measured as diffusivities, which we multiplied by our own heat capacities. For 19 oxide and nitride films the median was 0.8 too, but that range was 0.5 to 1.6, and it predicted the changes between one laboratory's films no better than assuming none. In–Zn and In–Ga–Zn oxides read 0.45 to 0.75, and no oxide of Hf or Zr could be checked. Other temperatures are nearly unchecked, and the cold values can be much lower still, as Si₃N₄'s was at 100 K.", "cautions": ["Some of these results are doubtful; see the notes after them."], "at_300_k_w_per_m_k": 0.962, "along_x_y_and_z_at_300_k_w_per_m_k": [0.976, 0.921, 0.99], "by_temperature_w_per_m_k": {"100 K": 0.444, "150 K": 0.649, "200 K": 0.791, "250 K": 0.891, "300 K": 0.962, "400 K": 1.05, "500 K": 1.11, "600 K": 1.14}, "notes_on_the_results": {"cautions": ["In this cell, some interpolated modes away from Γ are imaginary, and are left out."]}}, "dielectric_response": {"method": "Perturbation theory in r²SCAN+rVV10 by our DFT code, on a shifted 2×2×2 mesh, with the ions' part from the harmonic modes at Γ. One soft mode can dominate that part in a cell.", "known_error": "These weren't themselves checked against measurements. In 356 oxide cells both constants were a median 2% above those of a method in VASP, whose static constant erred by about 25% against measured oxides. That one was 1.6 to 1.8 times too high for five of nine films with much La or Zr, and only 0.4 to 0.6 of the four highest measured constants, those of Nb₂O₅, SrTa₂O₆, LaLuO₃ and a bismuth borate.", "electronic_dielectric_constant": 2.4, "static_dielectric_constant": 6.63, "mean_born_charges_e": {"Li": 1.07, "Mg": 1.99, "O": -1.65, "Si": 2.98}}, "run_times": ["r²SCAN+rVV10 relaxation, perturbation theory with a field and Allen–Feldman sums in our DFT code (98 atoms): 437 s on 16 vCPUs (AMD EPYC)."]}